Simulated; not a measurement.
{"formula": "Ca3Fe4Ga4", "space_group": "I-43m", "property": "altermagnetism and spin splitting", "method": {"name": "r²SCAN", "program": "dft", "known_error": "Its classing of a given order agreed with a second analysis for all 137 antiferromagnets in our tests, so it is as sure as the calculated order and structure."}, "notes": ["The remaining notes are on the crystal's structure and ground state.", "r²SCAN puts the magnetic metals Cr, Fe and Co too low in energy beside many of their compounds, so one that has been made can seem unstable, most of all where that element is among its competing phases.", "r²SCAN can give a metal moments that are too large, or that the real one lacks, and can choose the wrong order."], "caution": "The crystal's structure or ground state is in some doubt; see the notes after the results.", "values": {"is_altermagnet": false, "largest_spin_moment_within_a_sphere_μB": 2.64, "best_other_order_less_best_altermagnet_meV_per_magnetic_atom": -149}, "structure": {"cell": {"a": 7.552}, "sites": [["Ca", "6b", 0, 0.5, 0.5], ["Fe", "8c", 0.1128, 0.1128, 0.1128], ["Ga", "8c", 0.2981, 0.2981, 0.2981]], "relaxed_in": "r²SCAN", "starting_structure": "a calculated one from the Open Quantum Materials Database"}, "ground_state": {"method": "r²SCAN", "program": "dft", "energy_above_hull_meV_per_atom": 137, "magnetic_order": "antiferromagnetic", "kind_of_order_is_decided_in_this_method": false}, "notes_on_the_results": {"notes": ["In the calculated order, spins are parallel out to 2.41 Å, and opposed in all of the Fe–Fe pairs at 4.78 Å and in none at 6.09 Å. The real crystal's pattern can be another.", "It isn't an altermagnet, since a translation takes one spin's atoms to the other's, which makes the two spins' bands the same at every k-point. Of the orders that were searched, the best altermagnet lies 149 meV per Fe higher. That compares the best order of each sort on the structure and k-points of the search's rougher runs, and so leaves out what each gains by relaxing.", "The remaining notes are on the crystal's structure and ground state.", "The magnetic order is undecided, since the lowest states are too close to rank with confidence."]}}